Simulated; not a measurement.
{"formula": "Zn2Ti3O8", "space_group": "C2/m", "property": "large polarons", "method": {"name": "r²SCAN, by Fröhlich's model and Feynman's solution of it, from the band masses, the Born charges and the vibrations at Γ", "program": "dft", "known_error": "In our tests on six simple semiconductors and halides, the electrons' coupling lay within 20% of the value that follows from measurements in five (listed by Devreese, arXiv:cond-mat/0004497) and was half of it in CuCl (whose measured phonon we took from memory), and holes, edges of d or f bands and compounds of Pb, Bi or Po weren't tested."}, "notes": ["Masses are in electron masses, at the polar phonons' energy from each band edge, and α is the Fröhlich coupling. The model leaves out short-range forces, which can trap a carrier whatever its α.", "Here k is in the reciprocal vectors of the cell that is given.", "The remaining notes are on the crystal's structure and ground state.", "The gap in r²SCAN is typically 20 to 30% too narrow, by our tests."], "structure": {"cell": {"a": 10.193, "b": 5.997, "c": 5.074, "beta": 111.5}, "sites": [["Zn", "4i", 0.3157, 0, 0.846], ["Ti", "2a", 0, 0, 0], ["Ti", "4h", 0, 0.2661, 0.5], ["O", "4i", 0.1112, 0, 0.7495], ["O", "4i", 0.3898, 0, 0.2744], ["O", "8j", 0.1062, 0.2319, 0.2573]], "relaxed_in": "r²SCAN", "starting_structure": "a calculated one from the Alexandria database"}, "values": {"electron_frohlich_coupling": 3.24, "electron_polaron_binding_meV": 237, "electron_polaron_mass_m_e": 3.6, "hole_frohlich_coupling": 3.49, "hole_polaron_binding_meV": 262, "hole_polaron_mass_m_e": 5.4, "mean_longitudinal_polar_phonon_meV": 70}, "ground_state": {"method": "r²SCAN", "program": "dft", "energy_above_hull_meV_per_atom": 47, "magnetic_order": "none"}, "notes_on_the_results": {"notes": ["ε∞ is 5.14 and ε₀ is 60.8, and 1/ε∞ − 1/ε₀, as a mean over directions, is 0.173. The longitudinal polar modes that screen most lie between 41 and 93 meV.", "Electrons, at Γ: the conductivity mass is 1.7, and α uses ⟨√m⟩² = 1.7. Summed over the polar modes, α is 3.24, and with a mean phonon of 70 meV the length √(ħ/2mω) is 5.7 Å. The polaron is bound by 237 meV, and its mass is 3.6. By direction and band, the masses run from about 1.1 to 4.2 or more, so one mass stands for them only roughly. So heavy a carrier, with so short a length, may really be a small polaron, which this model doesn't describe.", "Holes, at a point near k = (0, 0.39, 0): the conductivity mass is 2.2, and α uses ⟨√m⟩² = 2.1. Summed over the polar modes, α is 3.49, and with a mean phonon of 71 meV the length √(ħ/2mω) is 5.1 Å. The polaron is bound by 262 meV, and its mass is 5.4. With the band's anisotropy, the coupling adds to the polaron's mass, to first order, as α = 3.98 would in a round band. By direction and band, the masses run from about 1.2 to 4.1 or more, so one mass stands for them only roughly. So heavy a carrier, with so short a length, may really be a small polaron, which this model doesn't describe.", "Each band within 0.12 eV of an edge is calculated out to 0.4 Å⁻¹ from it, and interpolated smoothly between the calculated directions. The conductivity mass is from the carriers' mean squared speed in those bands, by Boltzmann's weights. Their kT is set to two fifths of the phonons' energy, so that a parabolic band's current would be carried at that energy.", "For the coupling and the range of masses, a band is taken as a parabola in each direction, which understates α and the polaron's mass where it flattens further out. Where it doesn't reach the phonons' energy, the parabola is fitted where it comes nearest to that, and is rough. In the coupling, a split-off band counts by its Boltzmann factor at 300 K, or is left out if it's over 0.04 eV away and flat in some direction. A polaron's mass is the conductivity mass times the factor that Feynman's whole solution gives for the ellipsoid that best fits its band.", "The remaining notes are on the crystal's structure and ground state.", "The crystal lies 47 meV per atom above another structure of this formula, one from the Materials Project in space group P4_332."]}, "run_times": {"this_property": ["r²SCAN DFPT Γ-point phonons, permittivity and Born charges with their ground state (13 atoms, 120 k-points, further k-points of its own for the field's response): 30 s on 16 vCPUs (AMD EPYC).", "r²SCAN DFPT Γ-point phonons with their ground state (13 atoms, 432 k-points): 78 s on 16 vCPUs (AMD EPYC).", "r²SCAN single point with band energies, 2 runs (13 atoms, 64 k-points): 7 s (bands at 105 k-points) and 12 s (bands at 197 k-points) on 16 vCPUs (AMD EPYC).", "r²SCAN single point with band energies, 2 runs (13 atoms, 64 k-points): 5 s (bands at 6 k-points) and 6 s (bands at 1 k-point) on 4 vCPUs (AMD EPYC).", "Together these used 35 vCPU-minutes."]}}